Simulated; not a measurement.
{"formula": "Fe4Ir5Ga", "space_group": "P4/mmm", "property": "orbital make-up of the electronic states", "method": {"name": "r²SCAN, with Löwdin's projections of the states", "program": "our DFT code", "known_error": "In our tests on 61 crystals, our DFT code and VASP agreed within 0.05 eV on a centre and 1 point on a share nine times in ten, but another choice of orbitals often changes a share by 10 to 60% of itself, and typically moves a centre by 0.1 eV, or by 0.3 for an early metal's d and 0.7 for a metal's p."}, "notes": ["Our DFT code projects the states on free atoms' orbitals, made orthogonal by Löwdin's method, and our own script averages over energy, so counts and shares are approximate.", "A shell's centre is the mean energy of the middle 80% of its filled states, over all its element's atoms, and its marks are the means around their 10% and 90% points. Its count includes its share of the bonds, so a formally empty shell has one too.", "Energies are from the Fermi level, and states are counted down to −12 eV, or −17 for Ga 4s and Ga 4p. A shell may have gaps between its marks, so its centre is a mean and needn't be a level. Weight in a distant band can pull a mark far out, and the centre too.", "Densities of states are of both spins, and are converged to about 5%, except beside narrow peaks and in dips. Those at the Fermi level are averaged over about 0.1 eV, so beside a steep edge they take in its tail.", "The rest of the states lies in shells that aren't named, such as most elements' outer s, or in no orbital, as between the atoms. Most metals' empty p shells aren't projected on, so their neighbours' counts and shares take in part of that weight.", "These states are calculated without spin–orbit coupling, which would split Ir 5d.", "The remaining notes are on the crystal's structure and ground state.", "r²SCAN puts the magnetic metals Cr, Fe and Co too low in energy beside many of their compounds, so one that has been made can seem unstable, most of all where that element is among its competing phases.", "r²SCAN can give a metal moments that are too large, or that the real one lacks, and can choose the wrong order."], "caution": "The crystal's structure or ground state is in some doubt; see the notes after the results.", "structure": {"cell": {"a": 2.998, "c": 14.997}, "sites": [["Fe", "2g", 0, 0, 0.0992], ["Fe", "2g", 0, 0, 0.2974], ["Ir", "1c", 0.5, 0.5, 0], ["Ir", "2h", 0.5, 0.5, 0.199], ["Ir", "2h", 0.5, 0.5, 0.4], ["Ga", "1b", 0, 0, 0.5]], "relaxed_in": "r²SCAN", "starting_structure": "a calculated one from the Alexandria database"}, "values": {"filled_shells": {"Fe 3d": {"electrons_per_atom": 6.4, "centre_eV": -4.3, "lower_mark_eV": -6.3, "upper_mark_eV": -1.7}, "Ir 5d": {"electrons_per_atom": 8.1, "centre_eV": -3.81, "lower_mark_eV": -6.4, "upper_mark_eV": -1.5}, "Ga 4s": {"electrons_per_atom": 1.0, "centre_eV": -8.73, "lower_mark_eV": -11.4, "upper_mark_eV": -4.4}, "Ga 4p": {"electrons_per_atom": 2.3, "centre_eV": -5.48, "lower_mark_eV": -9.5, "upper_mark_eV": -2.0}}, "states_at_the_fermi_level_per_eV_per_atom": 0.25, "mean_states_per_eV_per_atom_in_ranges_from_the_fermi_level": {"−1.5 to 0 eV": 0.47, "−0.3 to 0 eV": 0.12, "0 to 0.3 eV": 1.06, "0 to 1.5 eV": 1.28}, "shares_at_the_fermi_level_percent": {"Ir 5d": 49, "Fe 3d": 45, "Ga 4p": 1, "the rest": 5}, "states_at_the_fermi_level_per_eV_per_atom_of_its_element": {"Fe 3d": 0.29, "Ir 5d": 0.25, "Ga 4s": 0.004, "Ga 4p": 0.018}}, "ground_state": {"method": "r²SCAN", "program": "our DFT code", "energy_above_hull_meV_per_atom": 14, "magnetic_order": "antiferromagnetic"}, "notes_on_the_results": {"notes": ["Within 1.5 eV of the Fermi level the density of states, per eV and atom and averaged over about 0.1 eV, is highest (2.10) at +1.10 eV. It stays above half of that from +0.12 to +1.28 eV. Within 1.5 eV of the Fermi level it is lowest (0.11) at −0.20 eV.", "The remaining notes are on the crystal's structure and ground state.", "The crystal's relaxation moved far from the starting structure."]}, "run_times": {"this_property": ["Our DFT code, r²SCAN single point with density of states (20 atoms, 9×9×9 k-mesh, 16×16×16 k-mesh for the density of states, spin-polarised): 8.2 min on 16 vCPUs (Intel Xeon)."]}}